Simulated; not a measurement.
{"formula": "Pd12Ag3Au", "space_group": "P4/mmm", "property": "orbital make-up of the electronic states", "method": {"name": "r²SCAN, with Löwdin's projections of the states", "program": "our DFT code", "known_error": "In our tests on 61 crystals, our DFT code and VASP agreed within 0.05 eV on a centre and 1 point on a share nine times in ten, but another choice of orbitals often changes a share by 10 to 60% of itself, and typically moves a centre by 0.1 eV, or by 0.3 for an early metal's d and 0.7 for a metal's p."}, "notes": ["Our DFT code projects the states on free atoms' orbitals, made orthogonal by Löwdin's method, and our own script averages over energy, so counts and shares are approximate.", "A shell's centre is the mean energy of the middle 80% of its filled states, over all its element's atoms, and its marks are the means around their 10% and 90% points. Its count includes its share of the bonds, so a formally empty shell has one too.", "Energies are from the Fermi level, and states are counted down to −12 eV. A shell may have gaps between its marks, so its centre is a mean and needn't be a level. Weight in a distant band can pull a mark far out, and the centre too.", "Densities of states are of both spins, and are converged to about 5%, except beside narrow peaks and in dips. Those at the Fermi level are averaged over about 0.1 eV, so beside a steep edge they take in its tail.", "The rest of the states lies in shells that aren't named, such as most elements' outer s, or in no orbital, as between the atoms. Most metals' empty p shells aren't projected on, so their neighbours' counts and shares take in part of that weight.", "These states are calculated without spin–orbit coupling, which would split Au 5d.", "The remaining notes are on the crystal's structure and ground state.", "r²SCAN can give a metal moments that are too large, or that the real one lacks, and can choose the wrong order."], "values": {"filled_shells": {"Pd 4d": {"electrons_per_atom": 9.3, "centre_eV": -2.26, "lower_mark_eV": -4.6, "upper_mark_eV": -0.5}, "Ag 4d": {"electrons_per_atom": 9.8, "centre_eV": -4.2, "lower_mark_eV": -5.2, "upper_mark_eV": -1.8}, "Au 5d": {"electrons_per_atom": 9.7, "centre_eV": -3.97, "lower_mark_eV": -5.3, "upper_mark_eV": -1.1}}, "states_at_the_fermi_level_per_eV_per_atom": 1.0, "mean_states_per_eV_per_atom_in_ranges_from_the_fermi_level": {"−1.5 to 0 eV": 1.84, "−0.3 to 0 eV": 1.12, "0 to 0.3 eV": 0.78, "0 to 1.5 eV": 0.37}, "shares_at_the_fermi_level_percent": {"Pd 4d": 90, "Ag 4d": 1, "Au 5d": 1, "the rest": 8}, "states_at_the_fermi_level_per_eV_per_atom_of_its_element": {"Pd 4d": 1.2, "Ag 4d": 0.054, "Au 5d": 0.13}}, "structure": {"cell": {"a": 3.956, "c": 15.824}, "sites": [["Pd", "1a", 0, 0, 0], ["Pd", "1b", 0, 0, 0.5], ["Pd", "2g", 0, 0, 0.2495], ["Pd", "4i", 0, 0.5, 0.1248], ["Pd", "4i", 0, 0.5, 0.3744], ["Ag", "1c", 0.5, 0.5, 0], ["Ag", "2h", 0.5, 0.5, 0.2495], ["Au", "1d", 0.5, 0.5, 0.5]], "relaxed_in": "r²SCAN", "starting_structure": "a calculated one from the Alexandria database"}, "ground_state": {"method": "r²SCAN", "program": "our DFT code", "energy_above_hull_meV_per_atom": 10, "magnetic_order": "ferromagnetic"}, "notes_on_the_results": {"notes": ["Within 1.5 eV of the Fermi level the density of states, per eV and atom and averaged over about 0.1 eV, is highest (2.53) at −0.70 eV. Within 1.5 eV of the Fermi level it is lowest (0.20) at +0.95 eV."]}, "run_times": {"this_property": ["Our DFT code, r²SCAN single point with density of states, 4 runs (16 atoms, 1,445-point k-mesh for the density of states, spin-polarised): from 78 s (243 k-points) to 3.0 min (784 k-points) on 16 vCPUs (AMD EPYC), summing to 8.6 min."]}}